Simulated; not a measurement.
{"material": "amorphous Hf₃₇Zr₃₃Al₃₀ oxynitride with 15% N", "family": "amorphous high-κ oxides", "design": {"base": "Zr", "second": "Hf", "second_percent": 37, "third": "Al", "third_percent": 30, "fourth": null, "fourth_percent": 0, "nitrogen": 15}, "nominal_atomic_percent": {"Al": 11.03, "Hf": 13.6, "N": 9.49, "O": 53.76, "Zr": 12.13}, "method": "One cell of this glass, which learned potentials quenched from the melt and DFT then relaxed. One cell's values scatter about the glass's. Springs kept the hot anions from pairing. So fast a quench leaves more disorder than a real glass has, and the composition may really crystallise or unmix. VASP then calculated the cells in r²SCAN+rVV10 at one k-point, without spin. A cell counts as relaxed if no force is over 0.15 eV/Å. A learned potential proposes how the ions follow a strain or a field, and directions in which it slides are pinned. That can leave one cell's modulus a fifth too high. The moduli are Voigt's averages, an upper bound. Neighbours are counted within 1.32 times the cation's usual distance to its three nearest anions, and their means are over the cations. The mean bond length averages each kind of bond's median. The formation energy is from the elements' crystals and molecules, whose runs had their own cutoff and k-meshes, with no correction. The electrons' responses are plain r²SCAN's. The spectrum is of independent electrons on a finer mesh, with the empty bands raised by HSE06's shift. Tauc's line is fitted where α is 30,000 to 200,000 per cm, and no gap is given where it ends well below the cells' lowest transitions. The index is at 633 nm, from ε∞ in a finite field, with that spectrum's dispersion.", "check_against_measurements": {"summary": "Against measurements on dense films and bulk glasses of oxides and oxynitrides, this method's mean error, and its root-mean-square error in a change, were: density 1% low and 5% (45 cases); Young's modulus 18% low and 21% (29 cases); index 1% high and 3% (34 cases); dielectric constant κ 3% low and 37% (76 cases); Tauc gap 13% low and 23% (31 cases, and 1 with no value). Over amorphous materials of all sorts, they were 1% high and 2% for 50 bond lengths, and 1% high and 13% for 53 coordination numbers. No formation energy or thermal conductivity was compared.", "properties": {"density": {"bar": "met", "least_change_taken_as_resolved": "12%"}, "Young's modulus": {"bar": "missed, with an error in a change of 21% (23% among films), against a bar of 11% and 64% for predicting no change", "least_change_taken_as_resolved": "26%"}, "refractive index": {"bar": "missed, with an error in a change of 4.1% among films, against a bar of 3.5% and 19% for predicting no change", "least_change_taken_as_resolved": "7%"}, "dielectric constant κ": {"bar": "missed, with an error in a change of 37% (45% among films), against a bar of 15% and 90% for predicting no change", "least_change_taken_as_resolved": "57%"}, "Tauc gap": {"bar": "missed, with an error in a change of 23%, against a bar of 9% and 39% for predicting no change", "least_change_taken_as_resolved": "26%"}, "mean bond length": {"bar": "missed, with an error in a change of 2.7% among films, against a bar of 2% and 22% for predicting no change", "least_change_taken_as_resolved": "4%"}, "mean coordination number": {"bar": "missed, with an error in a change of 13% (15% among films), against a bar of 10% and 69% for predicting no change", "least_change_taken_as_resolved": "17%"}}}, "known_limit": "In the comparison with measurements, five of nine films with much La or Zr had a calculated κ of 1.6 to 1.8 times the measured one, though two of LaLuO₃ had a third too little. So a rise in κ that comes from adding either may not be real.", "atoms_in_the_cell": {"Al": 11, "Hf": 13, "N": 9, "O": 53, "Zr": 12}, "density_g_per_cm3": 6.644, "youngs_modulus_gpa": 155.802, "mean_coordination": 5.806, "mean_bond_length_angstrom": 2.06, "formation_energy_ev_per_atom": -3.264, "static_dielectric_constant": 21.284, "refractive_index": 2.137, "tauc_gap_ev": 4.477, "bulk_modulus_gpa": 144.03, "shear_modulus_gpa": 59.029, "electronic_dielectric_constant": 4.402, "hse06_gap_between_levels_at_gamma_ev": 4.047, "failures": [], "structure_from_the_learned_potential": {"cubic_cell_side_angstrom": 10.541, "positions_angstrom": {"Al": [[3.859, 0.415, 1.194], [8.943, 5.79, 5.908], [7.86, 3.875, 8.695], [9.787, 9.525, 3.527], [9.227, 1.619, 8.974], [7.744, 9.716, 0.226], [5.455, 5.693, 9.778], [9.692, 3.364, 6.543], [8.683, 4.472, 3.269], [10.002, 5.695, 8.858], [1.045, 10.107, 1.331]], "Hf": [[7.66, 8.709, 6.003], [2.302, 6.254, 9.145], [3.745, 1.581, 5.397], [0.8, 8.085, 6.423], [5.071, 8.255, 0.851], [6.516, 10.088, 3.194], [9.103, 1.786, 1.331], [4.562, 2.869, 9.882], [7.141, 2.022, 5.744], [2.3, 5.457, 5.534], [1.907, 2.536, 2.832], [6.235, 10.374, 8.328], [10.005, 9.139, 9.009]], "N": [[2.466, 6.962, 7.24], [0.969, 4.667, 9.294], [4.438, 6.046, 5.568], [8.362, 10.49, 9.075], [4.358, 7.155, 2.632], [0.925, 9.819, 7.594], [4.673, 9.83, 2.315], [8.946, 4.975, 7.594], [6.178, 1.402, 4.021]], "O": [[2.375, 3.736, 1.209], [1.085, 9.548, 10.207], [9.367, 1.773, 5.55], [2.418, 1.353, 7.024], [2.828, 1.852, 9.478], [10.509, 6.511, 5.324], [10.316, 1.271, 10.419], [6.537, 6.68, 0.199], [0.281, 9.565, 4.967], [7.581, 0.422, 1.527], [8.996, 8.45, 0.153], [1.694, 8.808, 2.445], [4.798, 1.901, 1.139], [5.243, 2.157, 6.644], [7.839, 3.146, 2.437], [5.695, 1.495, 9.194], [6.962, 8.468, 1.89], [9.079, 4.274, 4.963], [5.695, 8.514, 4.702], [0.86, 4.133, 6.41], [3.267, 3.726, 6.207], [3.906, 6.67, 10.431], [2.111, 7.498, 4.674], [4.164, 9.653, 7.843], [2.051, 5.03, 3.55], [0.025, 2.16, 7.808], [4.985, 4.676, 3.164], [3.78, 2.483, 3.565], [5.102, 6.299, 8.107], [3.515, 4.373, 8.731], [9.909, 5.465, 2.398], [3.53, 10.178, 5.101], [7.572, 6.764, 5.403], [6.183, 9.335, 10.085], [3.64, 9.737, 10.494], [6.151, 4.213, 8.857], [1.575, 6.252, 1.164], [0.362, 7.211, 8.74], [7.475, 5.757, 2.913], [6.526, 4.046, 5.521], [9.27, 5.64, 10.468], [8.106, 2.521, 7.591], [10.185, 0.161, 2.293], [8.531, 2.947, 10.085], [10.526, 3.0, 2.178], [1.601, 1.712, 4.633], [2.222, 0.861, 1.735], [7.087, 0.126, 6.488], [9.682, 7.942, 2.762], [5.021, 4.455, 0.579], [9.316, 8.31, 7.068], [6.385, 8.418, 7.475], [8.215, 9.66, 4.249]], "Zr": [[0.537, 0.777, 6.082], [5.843, 6.389, 4.049], [0.468, 4.559, 0.798], [4.543, 7.741, 6.86], [5.735, 2.884, 2.682], [1.936, 3.207, 7.946], [3.603, 5.412, 1.803], [3.459, 8.828, 3.637], [5.11, 4.469, 6.83], [0.832, 6.906, 3.074], [8.299, 6.858, 1.339], [2.567, 10.443, 8.794]]}}, "structure_relaxed_by_dft": {"cubic_cell_side_angstrom": 10.541, "positions_angstrom": {"Al": [[3.882, 0.392, 1.218], [8.943, 5.79, 5.909], [7.879, 3.889, 8.716], [9.814, 9.531, 3.546], [9.129, 1.57, 8.879], [7.692, 9.703, 0.206], [5.473, 5.663, 9.823], [9.684, 3.375, 6.545], [8.686, 4.466, 3.251], [9.976, 5.765, 8.853], [1.101, 10.018, 1.349]], "Hf": [[7.662, 8.744, 6.008], [2.268, 6.312, 9.21], [3.723, 1.633, 5.378], [0.782, 8.105, 6.495], [5.069, 8.25, 0.857], [6.532, 10.084, 3.2], [9.126, 1.716, 1.254], [4.471, 2.876, 9.917], [7.142, 2.041, 5.708], [2.271, 5.475, 5.561], [1.928, 2.495, 2.785], [6.172, 10.355, 8.296], [10.005, 9.282, 9.079]], "N": [[2.449, 6.927, 7.282], [0.945, 4.728, 9.282], [4.437, 6.057, 5.593], [8.21, 10.469, 8.987], [4.415, 7.136, 2.654], [0.935, 9.87, 7.621], [4.68, 9.807, 2.338], [8.937, 4.983, 7.598], [6.221, 1.438, 3.967]], "O": [[2.405, 3.756, 1.203], [1.191, 9.436, 10.232], [9.359, 1.772, 5.56], [2.427, 1.379, 7.023], [2.71, 1.892, 9.511], [10.534, 6.502, 5.386], [10.15, 0.883, 10.265], [6.554, 6.668, 0.222], [0.306, 9.579, 4.986], [7.568, 0.436, 1.493], [9.001, 8.49, 0.157], [1.745, 8.777, 2.49], [4.814, 1.866, 1.122], [5.245, 2.223, 6.576], [7.908, 3.123, 2.385], [5.472, 1.461, 9.102], [6.993, 8.518, 1.844], [9.071, 4.273, 4.955], [5.724, 8.528, 4.663], [0.841, 4.109, 6.398], [3.25, 3.761, 6.236], [3.929, 6.654, 10.467], [2.121, 7.504, 4.721], [4.106, 9.59, 7.84], [2.067, 5.071, 3.559], [10.534, 2.169, 7.819], [5.009, 4.655, 3.199], [3.796, 2.472, 3.511], [5.124, 6.269, 8.156], [3.494, 4.383, 8.776], [9.946, 5.433, 2.42], [3.556, 10.224, 5.105], [7.611, 6.801, 5.391], [6.145, 9.311, 10.057], [3.675, 9.737, 10.505], [6.159, 4.18, 8.906], [1.586, 6.277, 1.156], [0.332, 7.288, 8.723], [7.487, 5.748, 2.901], [6.544, 4.12, 5.527], [9.259, 5.672, 10.47], [8.062, 2.529, 7.594], [10.229, 0.13, 2.274], [8.644, 2.924, 10.06], [0.045, 2.921, 2.01], [1.605, 1.756, 4.613], [2.232, 0.83, 1.7], [6.995, 0.149, 6.435], [9.702, 7.94, 2.79], [5.042, 4.436, 0.623], [9.306, 8.405, 7.09], [6.374, 8.412, 7.459], [8.24, 9.691, 4.255]], "Zr": [[0.554, 0.8, 6.08], [5.871, 6.35, 4.095], [0.472, 4.581, 0.789], [4.535, 7.696, 6.928], [5.769, 2.896, 2.618], [1.91, 3.234, 7.957], [3.627, 5.416, 1.853], [3.528, 8.8, 3.708], [5.12, 4.455, 6.855], [0.863, 6.913, 3.091], [8.306, 6.885, 1.339], [2.583, 10.46, 8.823]]}}, "run_times": ["melt and quench on the learned potential PET-MAD-S 1.6 (with VASP's single points, to correct its pressure), 6 runs (98 to 103 atoms): 4,944 to 9,598 s each on 4 vCPUs (AMD EPYC).", "r²SCAN+rVV10 relaxation in VASP, 6 runs (98 to 103 atoms): 290 to 956 s each on 16 vCPUs (AMD EPYC).", "r²SCAN response to a field in VASP, 4 runs (98 atoms): 1,344 to 1,897 s each on 16 vCPUs (AMD EPYC, Intel Xeon).", "r²SCAN+rVV10 force constants in VASP, 4 runs (98 atoms): 437 to 934 s each on 16 vCPUs (AMD EPYC, Intel Xeon).", "r²SCAN+rVV10 elastic constants in VASP, 6 runs (98 to 103 atoms): 635 to 1,197 s each on 16 vCPUs (AMD EPYC, Intel Xeon).", "HSE06 levels in VASP, 4 runs (98 atoms): 138 to 516 s each on 16 vCPUs (AMD EPYC, Intel Xeon).", "r²SCAN optical spectrum in VASP, 4 runs (98 atoms): 402 to 722 s each on 16 vCPUs (AMD EPYC, Intel Xeon)."]}